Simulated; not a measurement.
{"material": "amorphous SiO₂/largely crystalline HfO₂ with an oxide layer of 50% Nd and 50% U, at 3.6×10¹⁴ cations/cm²", "family": "thinner and thicker dipole layers between amorphous silica and largely crystalline hafnia", "design": {"dopant": "U", "codopant": "Nd", "share": 50, "cations": 4}, "added_cations_1e14_per_cm2": {"Nd": 1.81, "U": 1.81}, "method": "Learned potentials made this structure. NEP89 quenched the two films, and PET-MAD relaxed them, and then, with every mass set to 25 u, melted the middle of the stack at 5000 K, held it at 3200 K for 4.5 ps, cooled it to 1400 K in 9 ps and then to 100 K, and relaxed it. r²SCAN in our DFT code at 500 eV (PAW, Γ point, dipole correction) then relaxed it for up to 12 steps, towards 0.12 eV/Å. Atoms tagged 0 stayed where the potentials put them, and those tagged 2 moved as one body. The undoped stacks' and crystalline oxides' values were calculated beforehand in our DFT code, with the same PAW files. A threshold shift is the vacuum step of a blank, which is the same stack with a layer of HfO₂, less this stack's. The learned potential is poor for open 4f shells, so it melted La in place of Nd, and only the DFT relaxation tells the two apart. There Nd is trivalent, with its 4f electrons held in the core, so their levels are left out of the gap. The blank's layer has as many cations as this one. What HSE06 adds to the blank is taken from a blank with eight. No cell was tested for whether bonds still join the silica to the hafnia.", "check_against_measurements": "At this dose the method failed its check. With La, Al and Y, mean shifts from the blank were 0.165 V off, where predicting no shift gives 0.166, though the three came out in the measured order. From the stack with no layer, which wasn't the check's zero, they were 0.05 V off. The measured values were interpolated or scaled from other doses, and the other elements and quantities are unchecked at this one. No measured shift was compared for Nd. No measured shift was compared for U.", "limits": "There is no silicon channel, gate metal or fixed charge, and the layer was put at the interface by hand. The potentials have no explicit long-range electrostatics. PET-MAD's energies favour large dipoles more than r²SCAN's do, so it probably exaggerates differences between layers. The slab's free faces can set its gap. The melt's height is fixed by an assumed volume for each oxide, which the added thickness mostly repeats.", "note": "This is one small glass. Its step scatters from glass to glass by 0.6 to 1.2 V, depending on the layer, so only the mean of many is a prediction. A state's shares are as our DFT code divides it among the atoms, and another division would give other shares.", "caution": "Some of these results are doubtful; see the notes after them.", "zero_of_the_shifts": "The blank only adds HfO₂ to HfO₂, which should shift nothing, yet its vacuum step lies 0.21 ± 0.05 V from that of the stack with no layer, for an unknown cause. So the zero of these shifts is unsure by about that much, and those from the blank were mostly more negative than the measured ones.", "threshold_shift_of_all_cells_V": {"mean": -0.228, "standard_error": 0.063, "cells": 125, "mean_from_the_stack_with_no_layer": -0.016}, "r2SCAN": {"vacuum_step_hafnia_less_silica_eV": -2.167, "slab_gap_eV": 1.736, "highest_filled_state_shares": {"Si": 0.04, "O": 0.94, "Hf": 0.0, "U": 0.0, "Nd": 0.02}, "lowest_empty_state_shares": {"Si": 0.0, "O": 0.1, "Hf": 0.0, "U": 0.89, "Nd": 0.0}, "threshold_shift_V": -0.241, "largest_force_left_eV_per_angstrom": 0.082, "dopants": {"Nd": {"effective_coordination_number": 5.27, "oxygen_bond_angstrom": 2.364, "share_of_its_oxygens_on_Si": 0.75, "share_of_its_oxygens_on_Hf": 0.5}, "U": {"effective_coordination_number": 4.51, "oxygen_bond_angstrom": 2.019, "share_of_its_oxygens_on_Si": 0.09, "share_of_its_oxygens_on_Hf": 0.82}}, "Si_O_Si_bridges": 42, "oxygens_on_one_Si": 12, "O_O_bonds": 0}, "structure_from_the_learned_potentials": {"cell_angstrom": [10.5, 10.5, 28.0], "elements": "Si O O O O O Si O O O O O Si Si O Si O O O Si O O O Si O Si Si Si O O Si Si O Si Si Si O O O Si Si O Si O O Si O O O O O Si O Si O O O O Si O Si O Si O O O O O O O O O O O O O O O Hf Hf O O O O O Hf Hf Hf Hf O O O O O O O Hf O Hf Hf O Hf O Hf Hf O O O O O Hf O O O O O O Hf O O O Hf O O Hf Hf O Hf O O Hf O Hf Hf O Hf O O O O O O Hf Hf U O O O U O O O O O Nd Nd O", "tags": "1101111100111111100001001000011101100010000010000010101010100010111001111112221212212121112122112122222122211121121221121211111222122122111222111111111111111", "positions_angstrom": [[9.614, 9.014, 14.54], [1.118, 6.7, 12.301], [5.498, 1.942, 7.647], [5.295, 7.984, 11.79], [7.686, 1.577, 12.615], [3.572, 7.893, 9.823], [2.513, 6.815, 9.246], [2.124, 4.705, 15.084], [8.62, 5.064, 6.547], [3.021, 6.167, 7.853], [3.382, 1.024, 12.531], [7.826, 3.66, 11.08], [4.906, 8.631, 10.368], [6.77, 2.809, 12.05], [3.835, 5.871, 12.357], [10.082, 6.401, 12.86], [6.389, 5.776, 11.168], [2.45, 4.68, 5.644], [6.457, 4.384, 7.876], [3.416, 8.642, 6.108], [3.221, 0.674, 7.287], [8.159, 5.7, 9.193], [1.993, 8.897, 6.904], [6.089, 3.212, 6.824], [6.556, 0.358, 17.587], [8.752, 9.887, 7.169], [2.376, 6.126, 6.338], [6.188, 8.374, 7.659], [5.011, 3.895, 5.821], [3.57, 1.673, 9.753], [2.28, 5.619, 11.886], [4.275, 1.145, 11.141], [9.232, 0.253, 5.87], [7.891, 5.272, 10.747], [1.026, 4.138, 14.033], [0.744, 7.982, 7.43], [3.233, 3.182, 7.639], [9.786, 8.64, 7.341], [1.098, 7.572, 8.965], [7.53, 5.58, 7.663], [8.826, 3.444, 6.448], [0.48, 1.343, 7.487], [0.002, 1.269, 5.927], [3.533, 9.895, 5.078], [2.322, 5.595, 10.276], [3.462, 3.5, 6.04], [7.404, 2.807, 5.977], [4.726, 8.61, 7.041], [8.807, 0.345, 8.488], [3.287, 2.171, 5.133], [6.468, 7.42, 17.033], [3.953, 1.818, 8.188], [3.286, 9.686, 14.748], [2.821, 0.724, 5.68], [1.843, 4.215, 12.553], [9.991, 2.781, 5.52], [5.547, 2.125, 11.231], [9.069, 2.975, 7.99], [5.386, 6.433, 12.242], [6.768, 6.92, 7.241], [9.789, 1.638, 8.547], [0.836, 6.633, 6.5], [3.76, 0.664, 14.189], [7.237, 9.408, 6.995], [4.728, 10.167, 10.712], [10.281, 1.799, 10.054], [9.267, 10.263, 13.52], [3.229, 7.18, 5.427], [1.272, 0.677, 5.166], [9.071, 5.943, 11.653], [6.14, 3.744, 13.165], [6.085, 8.486, 9.266], [8.847, 5.323, 19.21], [9.094, 1.974, 19.256], [7.78, 1.77, 15.443], [10.151, 5.451, 22.873], [2.094, 5.457, 22.912], [7.662, 3.708, 21.104], [2.576, 1.913, 17.329], [0.946, 0.201, 22.493], [4.009, 8.199, 17.013], [10.188, 3.7, 20.916], [2.095, 8.95, 22.913], [3.81, 8.917, 19.368], [4.896, 5.463, 22.854], [0.06, 0.252, 18.789], [3.526, 8.955, 21.378], [0.008, 3.588, 18.79], [2.328, 5.302, 17.141], [5.36, 0.988, 14.162], [4.897, 1.962, 22.856], [1.147, 9.054, 18.562], [10.188, 7.202, 20.916], [4.937, 7.207, 20.896], [9.076, 7.207, 17.375], [6.65, 3.228, 18.072], [8.779, 5.458, 21.4], [9.467, 7.682, 13.596], [8.779, 1.958, 21.4], [0.946, 7.203, 22.495], [7.664, 7.21, 21.105], [6.187, 0.211, 22.488], [4.896, 8.96, 22.852], [2.066, 9.237, 16.56], [0.948, 3.702, 22.495], [2.408, 0.203, 21.094], [4.936, 3.706, 20.9], [3.596, 0.156, 17.348], [9.142, 3.644, 17.233], [0.927, 5.446, 18.818], [6.189, 3.709, 22.487], [1.3, 3.571, 17.209], [1.529, 7.15, 17.014], [7.336, 5.46, 22.917], [4.036, 1.978, 19.156], [2.411, 3.706, 21.098], [10.151, 8.959, 22.872], [7.974, 1.846, 17.39], [3.881, 3.668, 17.109], [2.098, 1.952, 22.912], [1.233, 1.929, 19.077], [6.189, 7.21, 22.485], [6.158, 5.606, 18.886], [5.989, 9.093, 14.642], [5.039, 7.37, 18.709], [7.866, 8.996, 17.632], [3.154, 1.844, 15.166], [3.528, 1.955, 21.381], [7.339, 1.962, 22.922], [7.66, 0.212, 21.106], [4.95, 3.887, 18.806], [7.336, 8.962, 22.918], [3.527, 5.458, 21.38], [4.951, 0.022, 18.786], [2.408, 7.205, 21.093], [8.778, 8.961, 21.399], [9.134, 8.928, 19.278], [4.123, 6.026, 15.875], [3.644, 5.572, 18.981], [4.935, 0.208, 20.899], [10.156, 1.952, 22.869], [10.187, 0.199, 20.913], [0.119, 7.316, 18.669], [7.304, 0.351, 14.282], [7.796, 5.314, 17.501], [9.112, 0.154, 17.435], [5.846, 6.416, 13.782], [0.527, 9.022, 15.275], [5.017, 7.654, 15.301], [10.261, 5.191, 13.921], [6.339, 8.878, 19.06], [1.15, 0.537, 16.951], [6.846, 4.946, 15.966], [0.419, 2.671, 14.038], [4.618, 3.837, 14.744], [10.085, 1.619, 12.273], [8.284, 9.22, 15.5]]}, "structure_after_r2SCAN": {"cell_angstrom": [10.5, 10.5, 28.0], "elements": "Si O O O O O Si O O O O O Si Si O Si O O O Si O O O Si O Si Si Si O O Si Si O Si Si Si O O O Si Si O Si O O Si O O O O O Si O Si O O O O Si O Si O Si O O O O O O O O O O O O O O O Hf Hf O O O O O Hf Hf Hf Hf O O O O O O O Hf O Hf Hf O Hf O Hf Hf O O O O O Hf O O O O O O Hf O O O Hf O O Hf Hf O Hf O O Hf O Hf Hf O Hf O O O O O O Hf Hf U O O O U O O O O O Nd Nd O", "tags": "1101111100111111100001001000011101100010000010000010101010100010111001111112221212212121112122112122222122211121121221121211111222122122111222111111111111111", "positions_angstrom": [[9.937, 9.132, 14.309], [1.356, 6.664, 12.287], [5.498, 1.942, 7.647], [5.157, 7.86, 11.742], [7.966, 1.663, 12.426], [3.521, 8.008, 9.748], [2.525, 6.85, 9.222], [2.392, 4.863, 14.824], [8.62, 5.064, 6.547], [3.021, 6.167, 7.853], [3.677, 1.219, 12.471], [8.038, 3.735, 10.939], [4.888, 8.621, 10.341], [6.985, 2.846, 11.851], [4.023, 5.598, 12.329], [10.294, 6.404, 12.787], [6.579, 5.852, 11.047], [2.45, 4.68, 5.644], [6.457, 4.384, 7.876], [3.416, 8.642, 6.108], [3.221, 0.674, 7.287], [8.289, 5.761, 9.112], [1.993, 8.897, 6.904], [6.089, 3.212, 6.824], [6.902, 0.572, 17.284], [8.752, 9.887, 7.169], [2.376, 6.126, 6.338], [6.188, 8.374, 7.659], [5.011, 3.895, 5.821], [3.652, 1.668, 9.759], [2.44, 5.523, 11.825], [4.503, 1.184, 11.055], [9.232, 0.253, 5.87], [8.088, 5.344, 10.66], [1.209, 4.14, 13.955], [0.744, 7.982, 7.43], [3.233, 3.182, 7.639], [9.786, 8.64, 7.341], [1.079, 7.545, 8.968], [7.53, 5.58, 7.663], [8.826, 3.444, 6.448], [0.48, 1.343, 7.487], [0.002, 1.269, 5.927], [3.533, 9.895, 5.078], [2.491, 5.6, 10.234], [3.462, 3.5, 6.04], [7.404, 2.807, 5.977], [4.726, 8.61, 7.041], [8.807, 0.345, 8.488], [3.287, 2.171, 5.133], [6.77, 7.607, 16.688], [3.953, 1.818, 8.188], [3.654, 9.858, 14.578], [2.821, 0.724, 5.68], [1.879, 4.121, 12.394], [9.991, 2.781, 5.52], [5.839, 2.075, 10.995], [9.069, 2.975, 7.99], [5.508, 6.33, 12.125], [6.768, 6.92, 7.241], [9.789, 1.638, 8.547], [0.836, 6.633, 6.5], [4.114, 0.858, 14.057], [7.237, 9.408, 6.995], [4.837, 10.148, 10.759], [10.359, 1.82, 10.02], [9.585, 10.314, 13.227], [3.229, 7.18, 5.427], [1.272, 0.677, 5.166], [9.271, 6.008, 11.57], [6.28, 3.772, 12.921], [6.086, 8.45, 9.271], [9.247, 5.564, 18.915], [9.452, 2.213, 18.963], [8.196, 1.918, 15.162], [10.534, 5.688, 22.59], [2.476, 5.693, 22.629], [8.045, 3.945, 20.821], [2.92, 2.141, 17.104], [1.328, 0.438, 22.21], [4.364, 8.428, 16.75], [10.571, 3.937, 20.633], [2.478, 9.187, 22.629], [4.177, 9.141, 19.085], [5.278, 5.699, 22.571], [0.417, 0.484, 18.519], [3.909, 9.192, 21.095], [0.338, 3.828, 18.515], [2.65, 5.527, 16.898], [5.717, 1.067, 14.054], [5.28, 2.199, 22.573], [1.484, 9.265, 18.32], [10.57, 7.439, 20.633], [5.319, 7.444, 20.612], [9.402, 7.418, 17.087], [7.009, 3.44, 17.818], [9.162, 5.695, 21.117], [9.742, 7.711, 13.532], [9.161, 2.195, 21.117], [1.329, 7.44, 22.212], [8.047, 7.447, 20.822], [6.57, 0.447, 22.205], [5.278, 9.197, 22.569], [2.373, 9.447, 16.334], [1.33, 3.939, 22.212], [2.79, 0.439, 20.811], [5.318, 3.942, 20.616], [3.925, 0.373, 17.112], [9.462, 3.896, 16.932], [1.303, 5.67, 18.573], [6.571, 3.946, 22.204], [1.626, 3.79, 16.955], [1.846, 7.373, 16.766], [7.718, 5.697, 22.634], [4.406, 2.21, 18.881], [2.793, 3.942, 20.814], [10.534, 9.196, 22.589], [8.327, 2.058, 17.089], [4.207, 3.908, 16.865], [2.48, 2.189, 22.629], [1.583, 2.165, 18.828], [6.571, 7.447, 22.201], [6.551, 5.83, 18.61], [6.38, 9.111, 14.207], [5.384, 7.584, 18.439], [8.219, 9.218, 17.366], [3.538, 2.07, 15.0], [3.91, 2.192, 21.097], [7.721, 2.198, 22.639], [8.043, 0.449, 20.823], [5.315, 4.11, 18.53], [7.718, 9.198, 22.635], [3.909, 5.694, 21.097], [5.308, 0.248, 18.503], [2.79, 7.442, 20.81], [9.161, 9.198, 21.116], [9.488, 9.132, 19.002], [4.346, 6.249, 15.653], [4.028, 5.82, 18.714], [5.318, 0.445, 20.616], [10.538, 2.189, 22.586], [10.569, 0.436, 20.63], [0.445, 7.521, 18.41], [7.635, 0.469, 14.07], [8.125, 5.534, 17.198], [9.453, 0.367, 17.182], [6.028, 6.398, 13.651], [0.857, 9.217, 15.026], [5.29, 7.86, 15.023], [10.414, 5.167, 13.833], [6.694, 9.088, 18.757], [1.492, 0.753, 16.707], [7.094, 5.068, 15.742], [0.681, 2.663, 14.111], [4.8, 4.132, 14.52], [10.315, 1.757, 12.216], [8.62, 9.408, 15.275]]}, "notes_on_the_results": {"known_limit": "Where our DFT code holds a lanthanide's 4f shell in the core, it uses pslibrary's PAW files with an added f projector. That projector was set by agreement with VASP, so a repeat in VASP isn't wholly independent. "}, "run_times": ["melt and quench of 2 cells with the learned potential PET-MAD, 64 runs (157 atoms): 1,991 to 5,179 s each on 4 vCPUs (AMD EPYC, Intel Xeon).", "r²SCAN relaxation in our DFT code, 126 runs (157 atoms): 367 to 2,082 s each on 16 vCPUs (AMD EPYC, Intel Xeon).", "HSE06 single point in our DFT code, 4 runs (157 atoms): 545 to 947 s each on 16 vCPUs (AMD EPYC)."]}